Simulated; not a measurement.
{"formula": "LiEu2IrO6", "space_group": "P2_1/c", "property": "surface energy and work function", "of": {"face": "(0 0 1)", "termination": "half a plane of Eu2O2, with 2 O at 1.53 Å, LiIr at 1.88 Å, 2 O at 2.24 Å, Eu2O2 at 3.79 Å and 2 O at 5.35 Å beneath it as cut"}, "method": {"name": "r²SCAN on a slab", "program": "dft", "known_error": "In our r²SCAN tests on four faces of Fe and Ni, work functions were 0.25 to 1.0 eV too low, and Fe's mean surface energy matched measurement; other magnets' are untested."}, "notes": ["The slab was started in the crystal's magnetic order, and no other was tried at the face.", "Its f electrons can settle in other orbitals than the crystal's, which isn't checked directly. In our tests that moved a metal's surface energy by about 0.1 J/m², and made an oxide's far too high.", "The surface stress is rough: in our test on one face of a metal, it went from 0.8 to 1.9 N/m with the mesh and the thickness.", "The moments are sizes, for each element's outermost atoms, however deep those lie. Each is within a sphere whose radius is about 0.4 of its atom's shortest bond, so a change in that bond at the face changes the value by that alone.", "The cut leaves half of one plane on each side, and a face that ends in a whole plane can have very different values.", "The cut breaks 26.0 Eu–O (2.37 to 2.67 Å) and 6.5 Li–O (2.03 Å) bonds per nm², for the two new faces together.", "The slab is bare and stoichiometric. A learned potential (PET-OMat) chose its cut and starting positions, from which r²SCAN relaxed it. A reconstruction may have been missed, and no other thickness was tried.", "The values leave out spin–orbit coupling.", "The remaining notes are on the crystal's structure and ground state.", "r²SCAN can make the volume of a compound of divalent Eu 5% too small. It also binds trivalent Eu too weakly, by about 0.6 eV for each Eu atom beyond its usual error, in our test against measurement.", "The magnetic orders were compared without spin–orbit coupling, which is strong on Ir, and can change which is lowest.", "r²SCAN can give a metal moments that are too large, or that the real one lacks, and can choose the wrong order."], "caution": "The crystal's structure or ground state is in some doubt; see the notes after the results.", "values": {"surface_energy_J_per_m2": 1.48, "work_function_eV": 3.25, "tensile_surface_stress_averaged_over_directions_N_per_m": 0.9, "outer_atoms_move_out_from_slab_middle_A": {"O": 0.06, "Eu": -0.34}, "moment_within_spheres_of_topmost_atoms_μB": {"Eu": 6.22, "Ir": 0.98}, "their_moment_within_spheres_in_the_crystal_μB": {"Eu": 6.14, "Ir": 0.98}}, "structure": {"cell": {"a": 5.421, "b": 5.679, "c": 9.337, "beta": 125}, "sites": [["Li", "2a", 0, 0, 0], ["Eu", "4e", 0.2361, 0.0618, 0.748], ["Ir", "2d", 0.5, 0, 0.5], ["O", "4e", 0.1583, 0.1848, 0.4557], ["O", "4e", 0.2704, 0.7095, 0.4518], ["O", "4e", 0.3463, 0.0263, 0.2557]], "relaxed_in": "r²SCAN", "starting_structure": "a measured one from the Crystallography Open Database", "slab": {"atoms": 40, "thickness_A": 15.3, "surface_cell": {"a": 5.42, "b": 5.68, "gamma": 90.0}}}, "ground_state": {"method": "r²SCAN", "program": "dft", "energy_above_hull_meV_per_atom": 0, "magnetic_order": "ferrimagnetic"}, "notes_on_the_results": {"notes": ["Another cut of this face gives 1.45 J/m², as the mean of its two sides.", "The remaining notes are on the crystal's structure and ground state.", "Its Eu has a moment of about 6 μB, which marks it as trivalent, or nearly so. The real trivalent ion has no moment in its ground state, since its orbital moment, which is left out here, cancels its spin. r²SCAN also puts its one empty majority-spin 4f level at or just above the Fermi level, which closes any real gap or makes it far too narrow.", "r²SCAN puts europium's filled 4f states too high, which often closes a gap, and then makes its magnetic order unreliable. In that functional the crystal's electrons nearly fill whole bands, so the real one may well be a semiconductor."]}, "run_times": {"this_property": ["The learned potential PET-OMat, first guess at the structure, which DFT may not use (20 atoms): 9 s on 4 vCPUs (Intel Xeon).", "The learned potential PET-OMat, screening and relaxations of candidate slabs, 3 runs (at most 96 atoms): from 2.2 min (1 face) to 7.0 min (14 faces) on 16 vCPUs, summing to 15 min.", "r²SCAN relaxation in a fixed cell, 5 runs (spin-polarised, cell with vacuum): from 2.7 min (40 atoms, 49 k-points, 6 steps) to 7.4 min (60 atoms, 28 k-points, 6 steps) on 16 vCPUs (AMD EPYC), summing to 22 min.", "r²SCAN single point, 8 runs (spin-polarised): from 71 s (20 atoms, 900 k-points) to 6.8 min (60 atoms, 60 k-points, cell with vacuum) on 16 vCPUs (AMD EPYC), summing to 27 min.", "Together these used 17 vCPU-hours.", "These runs were for 5 cuts of its faces together."]}}